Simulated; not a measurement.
{"formula": "Tl2GeF4", "space_group": "Fmm2", "property": "Bader charges", "method": {"name": "r²SCAN, with Bader's analysis of the density", "program": "our DFT code", "known_error": "In our tests on over 100 crystals, our DFT code's and VASP's mean charges of an element differed by 0.01 e in the median, and by about 0.3 e at most, in perchlorates, where our DFT code's match a calculation with all the electrons."}, "notes": ["A Bader charge is not an oxidation state: in a salt it's usually smaller, and in an alloy it also counts how the atoms share the space.", "Our own script averages the atoms' charges, and gives any maximum of the density on a bond between two like atoms of a non-metal or metalloid to those atoms.", "The values leave out spin–orbit coupling.", "The remaining notes are on the crystal's structure and ground state.", "Without spin–orbit coupling, the gap in r²SCAN of a halide of Tl or Pb is typically about 10% too narrow.", "With spin–orbit coupling a gap in r²SCAN is usually too narrow, so it needn't be nearer the real one than the gap without."], "values": {"mean_charges_e": {"Tl": 0.85, "Ge": 1.47, "F": -0.79}, "mean_basin_volumes_Å3": {"Tl": 31.0, "Ge": 19.5, "F": 15.8}}, "structure": {"cell": {"a": 7.805, "b": 9.978, "c": 8.16}, "sites": [["Tl", "8b", 0.25, 0.25, 0], ["Ge", "4a", 0, 0, 0.2293], ["F", "8c", 0, 0.2053, 0.2797], ["F", "8d", 0.1764, 0, 0.3793]], "relaxed_in": "r²SCAN", "starting_structure": "a calculated one from the Alexandria database"}, "ground_state": {"method": "r²SCAN", "program": "our DFT code", "energy_above_hull_meV_per_atom": 96, "magnetic_order": "none"}, "notes_on_the_results": {"notes": ["The basins leave out 9% of the cell, where the density is under 0.001 electrons per bohr³."]}, "run_times": {"this_property": ["Our DFT code, r²SCAN single point with Bader charges (7 atoms, 245 k-points): 17 s on 4 vCPUs (Intel Xeon)."]}}